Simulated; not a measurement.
{"formula": "Pd4CuIn", "space_group": "C2/m", "property": "optical response and colour of a metal", "method": {"name": "r²SCAN", "program": "dft", "known_error": "In our tests on 21 metals, its reflectance near 633 nm missed the measured one by 4 percentage points in the median, but by 19 to 28 in copper, TiN and AuAl₂, and in an earlier test by 38 in VN."}, "notes": ["The spectrum is that of independent particles, without local fields or spin–orbit coupling. The free electrons' damping isn't calculated, but taken as 0.1 eV. The transitions between bands are smeared by 0.1 eV, and their lifetimes, which would smooth peaks and dips, are left out.", "A reflectance is a flat surface's at normal incidence, and the colour is that of its mirror reflection in daylight. They and ε are means over polarisations. The film is free-standing and has that mean ε, and the sunlight is AM1.5G. The sphere is far smaller than the wavelength, and a value for a range is a mean over photon energy.", "The lowest plasmon is taken as the first energy at which ε₁ rises through zero with an ε₂ under 2, or under 5 if that zero is sharp."], "structure": {"cell": {"a": 4.743, "b": 8.481, "c": 4.72, "beta": 106.67}, "sites": [["Pd", "4g", 0, 0.3339, 0], ["Pd", "4h", 0, 0.162, 0.5], ["Cu", "2a", 0, 0, 0], ["In", "2d", 0, 0.5, 0.5]], "relaxed_in": "r²SCAN", "starting_structure": "a calculated one from the Alexandria database"}, "values": {"unscreened_plasma_energy_of_free_electrons_eV": 5.98, "least_unscreened_plasma_energy_over_polarisations_eV": 5.62, "polarisation_of_plasmon_and_onset": "none, as they are those of the mean ε", "lowest_plasmon_eV": null, "interband_onset_eV": null, "reflectance_percent": {"450 nm": 52, "550 nm": 58, "633 nm": 61, "650 nm": 62}, "permittivity_at_633_nm": {"ε1": -7.7, "ε2": 16}, "interband_ε2": {"0.5 eV": 40, "0.75 eV": 28, "1 eV": 26, "1.25 eV": 22, "1.5 eV": 19, "2 eV": 15, "3 eV": 9.7, "5 eV": 5.2}, "plasmonic_quality_−ε1/ε2_at_633_nm": 0.5, "colour_CIELAB": {"L*": 81, "a*": 0, "b*": 6, "C*": 6}, "sunlight_absorbed_by_an_opaque_piece_percent": 34, "daylight_through_a_10_nm_film_percent": 30, "width_of_hyperbolic_range_eV": 0.0, "absorption_of_a_small_sphere_in_water_um2_per_um3": {"400 to 700 nm": 22, "700 to 1350 nm": 5.3}, "mean_interband_ε2_from_800_to_2500_nm": 26}, "ground_state": {"method": "r²SCAN", "program": "dft", "energy_above_hull_meV_per_atom": 57, "magnetic_order": "none"}, "notes_on_the_results": {"notes": ["The free electrons' plasma energy is 5.98 eV (6.2 along b, 6.1 at 12° from a and 5.6 at 29° from c). The mean ε₁ first rises through zero at 6.63 eV, but with an ε₂ of 3.4 that is too damped to count as a plasmon. With such a loss a zero counts only if its width is under a fifth of its energy, and this one's width is 5.76 eV. The mean ε has no plasmon up to 24 eV.", "The mean ε₂ of the transitions between bands is already over 1 at 0.3 eV, the lowest energy that is looked at, so no onset is given.", "At 633 nm, depending on the polarisation, the reflectance runs from 58 to 64%, a contrast of 6 points.", "The absorption of a small sphere of it in water has no strong, clear peak between 0.5 and 5 eV, but rises to 82 μm² per μm³ by 5 eV. The sphere's plasmon needs ε₁ near −3.5 and a small ε₂.", "From 6.49 eV to 6.76 eV, ε₁ is negative for one polarisation and positive for another. But to count as hyperbolic it has to be larger in size than ε₂ in both, and no such range is 0.05 eV wide. Within that stretch it comes nearest at 6.66 eV, where ε is −0.13 + 3.4i at 29° from c and 0.11 + 3.0i along b."]}, "run_times": {"this_property": ["r²SCAN single point with independent-particle optics (6 atoms, 648 k-points, 103 bands, k·p interpolation between the k-points): 3.6 min on 4 vCPUs (Intel Xeon)."]}}